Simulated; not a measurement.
{"formula": "MnO2", "space_group": "C2/m", "property": "magnetic ordering temperature, exchange couplings and magnons", "method": {"name": "r²SCAN linear response, with a classical Monte Carlo", "program": "The DFT code and UppASD 6.0.2"}, "notes": ["These values belong to the calculated collinear order, which may well not be the real one, and another order would have others.", "The spins are turned slightly, with all the electrons free to relax, and the energy is mapped on E = −Σ J e·e over pairs of unit vectors, so a positive J favours parallel spins.", "The response leaves out the U with which the crystal was relaxed.", "The model leaves out anisotropy, which can hold a collinear order against a small gain.", "The Curie–Weiss temperature is much rougher than an ordering temperature, and can have the wrong sign where couplings compete.", "A coupling's neighbours are the number of such pairs that an atom of its first site has, on average.", "With the same couplings, quantum spins S would have mean-field and Curie–Weiss temperatures (S + 1)/S times as large as these classical ones.", "An element's sites are numbered as they come in the structure.", "The remaining notes are on the crystal's structure and ground state.", "In our tests on oxides, the gap in r²SCAN with a U missed measured ones by 0.5 eV on average, and was about as often too wide as too narrow.", "r²SCAN+U can choose the wrong magnetic order, or give one to a crystal that really has none."], "caution": "Some of these results are doubtful; see the notes after them.", "structure": {"cell": {"a": 13.619, "b": 2.87, "c": 4.467, "beta": 92.57}, "sites": [["Mn", "2a", 0, 0, 0], ["Mn", "4i", 0.3412, 0, 0.4788], ["O", "4i", 0.0994, 0, 0.3104], ["O", "4i", 0.2281, 0, 0.7148], ["O", "4i", 0.4378, 0, 0.1873]], "relaxed_in": "r²SCAN+U (U = 1.7 eV on Mn)", "starting_structure": "a calculated one from the Materials Project"}, "values": {"curie_temperature_K": null, "mean_field_temperature_K": null, "curie_weiss_temperature_K": -170, "model_keeps_the_order": false, "magnon_bandwidth_meV": null, "mean_spins_with_what_they_induce_μB": {"Mn1": 2.86, "Mn2": 2.93}, "chief_couplings": [{"pair": "Mn1–Mn1", "distance_Å": 2.87, "neighbours": 2, "spins": "parallel", "J_meV": -0.6}, {"pair": "Mn1–Mn1", "distance_Å": 5.74, "neighbours": 2, "spins": "parallel", "J_meV": -0.9}, {"pair": "Mn2–Mn2", "distance_Å": 2.88, "neighbours": 2, "spins": "parallel", "J_meV": -0.29}, {"pair": "Mn2–Mn2", "distance_Å": 2.88, "neighbours": 2, "spins": "parallel", "J_meV": -0.2}, {"pair": "Mn2–Mn2", "distance_Å": 4.98, "neighbours": 2, "spins": "parallel", "J_meV": 0.8}, {"pair": "Mn2–Mn2", "distance_Å": 5.19, "neighbours": 2, "spins": "parallel", "J_meV": -0.8}, {"pair": "Mn2–Mn2", "distance_Å": 5.74, "neighbours": 2, "spins": "parallel", "J_meV": -1.0}, {"pair": "Mn1–Mn2", "distance_Å": 3.42, "neighbours": 8, "spins": "opposed", "J_meV": -7.9}, {"pair": "Mn1–Mn2", "distance_Å": 5.31, "neighbours": 8, "spins": "opposed", "J_meV": 0.39}]}, "measured": ["Measured on MnO2 (phase not stated): Curie-Weiss temperature -480 K."], "ground_state": {"method": "r²SCAN+U", "program": "dft", "energy_above_hull_meV_per_atom": 0, "magnetic_order": "ferrimagnetic"}, "notes_on_the_results": {"notes": ["In this calculation it is an insulator.", "All of one atom's couplings add up to: Mn1 +55.0, Mn2 +25.7 meV. In such a sum each counts as positive where it favours this order. The model fades them out between 7 and 14 Å, and each sum is of the faded ones, though the chief couplings are given whole. In the model, parallel spins lie 40 meV per spin above this order, with the structure held.", "Cooled in UppASD, the model ends in a spiral or canted state, 0.51 meV per spin below this order. That gain is 2.8% of the cooled state's energy. In that state the Mn1–Mn2 pairs at 3.42 Å that are opposed in this order have a mean cosine of −0.88, and the Mn1–Mn2 pairs at 5.31 Å that are opposed in this order have a mean cosine of −0.12.", "In a classical Monte Carlo (UppASD) the cooled state orders at 62 K, against 150 K in mean field. Since that state isn't the collinear order that was calculated, neither of its temperatures is given as a value. Couplings from small turns may not hold so far from the calculated order, so they suggest only that turning some spins would lower it. In a ferrimagnet the Curie–Weiss temperature describes only the susceptibility far above the transition, and says little about the transition itself.", "The response is on a k-mesh of 384 points, with a smearing of 0.05 eV.", "For Cr, Mn, Fe and Ni, r²SCAN's couplings are usually too strong (judging by Alaei et al., arXiv:2504.15764). Classical spins order too low, which partly hides that in the temperature."]}, "run_times": {"this_property": ["r²SCAN single point (9 atoms, 160 k-points, spin-polarised, light settings): 9 s on 4 vCPUs (AMD EPYC).", "r²SCAN single point with exchange couplings (9 atoms, 384 k-points, spin-polarised): 2.8 min on 16 vCPUs (Intel Xeon).", "UppASD, classical Heisenberg Monte Carlo temperature scan with the model's ground state (3 spins and 594 couplings per cell, supercells of some thousands of spins): 6.2 min on 2 vCPUs (AMD EPYC).", "Together these used 58 vCPU-minutes."]}}